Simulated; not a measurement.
{"series": "A free film of monoclinic (P2₁/c) Hf0.5Zr0.5O2 with (001) faces, 6 layers of cations thick, at its crystal's own lattice, with n × (H2O taken up) on each face of the cell", "what_changes": "the number n", "about": "These values are gathered from the members' own records, and the series may have further members that aren't given here. A pair of members is compared in the methods that have both. The methods disagree on it if two put it in opposite orders, each by more than any stated margin, and it's otherwise too close to tell if one is within that margin. Signs are counted likewise. A percentage is null where the mean size is within the margin. Agreement between methods doesn't show that they're right.", "quantities": [{"quantity": "the mean surface energy of its two faces, against free H2O at 0 K, in J/m²", "methods_and_checks": ["Single points, in VASP unless another code is named, on r²SCAN+rVV10 structures that the learned potential PET-MAD searched, at 0 K with static nuclei. One-shot HSE06 is HSE06's energy and levels on r²SCAN+rVV10's orbitals, without self-consistency. r²SCAN+rVV10's adsorption energies of water, with no vibrations, against 10 heats measured on oxides' powders: 39% off on average (our mark is 25%), and 10 are too large in size; the changes between them are 59% off (mark 50%), and 26 of 33 go the right way. This missed our marks. r²SCAN+rVV10's adsorption energies of water and ammonia, with no vibrations, against 6 from thermal desorption off single faces of TiO2 and MgO: 24% off on average (our mark is 25%), and 5 are too large in size; the changes between them are 40% off (mark 50%), and 6 of 6 go the right way. This met our marks. r²SCAN+rVV10's surface energies with water, against 7 measured on powders: 62% off on average (our mark is 25%), and 0 are too large in size; the changes between them are 92% off (mark 50%), and 13 of 17 go the right way. This missed our marks. A search with twice the effort, from another seed, found a lower form, by over 0.02 J/m², in 3 of 34 films with an ending or moved ions that keep their phase. The largest gain was 0.09 J/m², or 8% of their mean surface energy. The records give the forms so found, but a film with no such start may have missed as much."], "members": [{"member": "n = 1", "r²SCAN+rVV10": 0.583, "r²SCAN": 0.438, "PBEsol": 0.399, "LDA": 0.371, "one-shot HSE06": 0.431, "HSE06": 0.427}, {"member": "n = 2", "r²SCAN+rVV10": -0.046, "r²SCAN": -0.09, "PBEsol": -0.14, "LDA": -0.398, "one-shot HSE06": 0.03, "HSE06": 0.024}, {"member": "n = 3", "note": "Some of its molecules are on no cation, and its levels depend on how those are turned, so they aren't compared.", "r²SCAN+rVV10": -0.529, "r²SCAN": -0.476, "PBEsol": -0.556, "LDA": -1.088, "one-shot HSE06": -0.243, "HSE06": -0.252}, {"member": "n = 4", "note": "Some of its molecules are on no cation, and its levels depend on how those are turned, so they aren't compared.", "r²SCAN+rVV10": -1.042, "r²SCAN": -0.947, "PBEsol": -1.071, "LDA": -1.742, "one-shot HSE06": -0.668, "HSE06": -0.681}], "agreement": {"margin": 0.02, "all methods": {"on_each_member's_sign": {"agree": 3, "disagree": 1}, "on_each_pair's_order": {"agree": 6, "disagree": 0}}, "r²SCAN against r²SCAN+rVV10": {"on_each_member's_sign": {"agree": 4, "disagree": 0}, "on_each_pair's_order": {"agree": 6, "disagree": 0}, "mean_difference": -0.0102, "mean_absolute_difference_as_percent_of_the_mean_size": 15.3, "mean_absolute_difference_in_changes_between_members_as_percent_of_their_mean_size": 15.2}, "PBEsol against r²SCAN+rVV10": {"on_each_member's_sign": {"agree": 4, "disagree": 0}, "on_each_pair's_order": {"agree": 6, "disagree": 0}, "mean_difference": -0.0835, "mean_absolute_difference_as_percent_of_the_mean_size": 15.2, "mean_absolute_difference_in_changes_between_members_as_percent_of_their_mean_size": 10.0}, "LDA against r²SCAN+rVV10": {"on_each_member's_sign": {"agree": 4, "disagree": 0}, "on_each_pair's_order": {"agree": 6, "disagree": 0}, "mean_difference": -0.456, "mean_absolute_difference_as_percent_of_the_mean_size": 82.9, "mean_absolute_difference_in_changes_between_members_as_percent_of_their_mean_size": 31.2}, "one-shot HSE06 against r²SCAN+rVV10": {"on_each_member's_sign": {"agree": 3, "disagree": 1}, "on_each_pair's_order": {"agree": 6, "disagree": 0}, "mean_difference": 0.146, "mean_absolute_difference_as_percent_of_the_mean_size": 40.4, "mean_absolute_difference_in_changes_between_members_as_percent_of_their_mean_size": 33.4}, "HSE06 against r²SCAN+rVV10": {"on_each_member's_sign": {"agree": 3, "disagree": 1}, "on_each_pair's_order": {"agree": 6, "disagree": 0}, "mean_difference": 0.138, "mean_absolute_difference_as_percent_of_the_mean_size": 39.3, "mean_absolute_difference_in_changes_between_members_as_percent_of_their_mean_size": 32.8}}}, {"quantity": "the film's energy over the compound's usual crystal, against free H2O at 0 K, in meV per cation", "methods_and_checks": ["Single points, in VASP unless another code is named, on r²SCAN+rVV10 structures that the learned potential PET-MAD searched, at 0 K with static nuclei. One-shot HSE06 is HSE06's energy and levels on r²SCAN+rVV10's orbitals, without self-consistency. r²SCAN+rVV10's adsorption energies of water, with no vibrations, against 10 heats measured on oxides' powders: 39% off on average (our mark is 25%), and 10 are too large in size; the changes between them are 59% off (mark 50%), and 26 of 33 go the right way. This missed our marks. r²SCAN+rVV10's adsorption energies of water and ammonia, with no vibrations, against 6 from thermal desorption off single faces of TiO2 and MgO: 24% off on average (our mark is 25%), and 5 are too large in size; the changes between them are 40% off (mark 50%), and 6 of 6 go the right way. This met our marks. r²SCAN+rVV10's surface energies with water, against 7 measured on powders: 62% off on average (our mark is 25%), and 0 are too large in size; the changes between them are 92% off (mark 50%), and 13 of 17 go the right way. This missed our marks. A search with twice the effort, from another seed, found a lower form, by over 0.02 J/m², in 3 of 34 films with an ending or moved ions that keep their phase. The largest gain was 0.09 J/m², or 8% of their mean surface energy. The records give the forms so found, but a film with no such start may have missed as much."], "members": [{"member": "n = 1", "r²SCAN+rVV10": 161.8, "r²SCAN": 121.6, "PBEsol": 110.6, "LDA": 103.0, "one-shot HSE06": 119.4, "HSE06": 118.3}, {"member": "n = 2", "r²SCAN+rVV10": -12.2, "r²SCAN": -24.7, "PBEsol": -38.7, "LDA": -109.8, "one-shot HSE06": 8.4, "HSE06": 6.9}, {"member": "n = 3", "note": "Some of its molecules are on no cation, and its levels depend on how those are turned, so they aren't compared.", "r²SCAN+rVV10": -146.1, "r²SCAN": -131.4, "PBEsol": -153.9, "LDA": -300.8, "one-shot HSE06": -67.3, "HSE06": -69.5}, {"member": "n = 4", "note": "Some of its molecules are on no cation, and its levels depend on how those are turned, so they aren't compared.", "r²SCAN+rVV10": -287.8, "r²SCAN": -261.8, "PBEsol": -296.4, "LDA": -481.8, "one-shot HSE06": -184.7, "HSE06": -188.3}], "agreement": {"margin": 3.0, "all methods": {"on_each_member's_sign": {"agree": 3, "disagree": 1}, "on_each_pair's_order": {"agree": 6, "disagree": 0}}, "r²SCAN against r²SCAN+rVV10": {"on_each_member's_sign": {"agree": 4, "disagree": 0}, "on_each_pair's_order": {"agree": 6, "disagree": 0}, "mean_difference": -3.0, "mean_absolute_difference_as_percent_of_the_mean_size": 15.4, "mean_absolute_difference_in_changes_between_members_as_percent_of_their_mean_size": 15.2}, "PBEsol against r²SCAN+rVV10": {"on_each_member's_sign": {"agree": 4, "disagree": 0}, "on_each_pair's_order": {"agree": 6, "disagree": 0}, "mean_difference": -23.5, "mean_absolute_difference_as_percent_of_the_mean_size": 15.5, "mean_absolute_difference_in_changes_between_members_as_percent_of_their_mean_size": 10.0}, "LDA against r²SCAN+rVV10": {"on_each_member's_sign": {"agree": 4, "disagree": 0}, "on_each_pair's_order": {"agree": 6, "disagree": 0}, "mean_difference": -126.0, "mean_absolute_difference_as_percent_of_the_mean_size": 83.1, "mean_absolute_difference_in_changes_between_members_as_percent_of_their_mean_size": 31.2}, "one-shot HSE06 against r²SCAN+rVV10": {"on_each_member's_sign": {"agree": 3, "disagree": 1}, "on_each_pair's_order": {"agree": 6, "disagree": 0}, "mean_difference": 40.0, "mean_absolute_difference_as_percent_of_the_mean_size": 40.3, "mean_absolute_difference_in_changes_between_members_as_percent_of_their_mean_size": 33.4}, "HSE06 against r²SCAN+rVV10": {"on_each_member's_sign": {"agree": 3, "disagree": 1}, "on_each_pair's_order": {"agree": 6, "disagree": 0}, "mean_difference": 37.9, "mean_absolute_difference_as_percent_of_the_mean_size": 39.3, "mean_absolute_difference_in_changes_between_members_as_percent_of_their_mean_size": 32.8}}}, {"quantity": "the film's gap, in eV", "methods_and_checks": ["Single points, in VASP unless another code is named, on r²SCAN+rVV10 structures that the learned potential PET-MAD searched, at 0 K with static nuclei. One-shot HSE06 is HSE06's energy and levels on r²SCAN+rVV10's orbitals, without self-consistency. The crystals' ionisation energies in HSE06, one-shot or self-consistent, against 9 from photoemission on oxides and GaN: 7% off on average (our mark is 10%), and 3 are too large in size; the changes between them are 71% off (mark 50%), and 24 of 27 go the right way. This missed our marks. A search with twice the effort, from another seed, found a lower form, by over 0.02 J/m², in 3 of 34 films with an ending or moved ions that keep their phase. The largest gain was 0.09 J/m², or 8% of their mean surface energy. The records give the forms so found, but a film with no such start may have missed as much. With hydrogen on the faces, the levels depend on which of several nearly tied arrangements is lowest. In 33 of our first 94 watered films with several forms, those within 0.1 eV of each other differed by over 0.5 eV in the vacuum's step, and by up to 1.9 eV, or 30% of an ionisation energy. One-shot gaps are wider than self-consistent ones by 10% in TiO2, 32% in CeO2, and within 5% of them in our other compounds that had both."], "members": [{"member": "n = 1", "r²SCAN+rVV10": 4.38, "one-shot HSE06": 5.61, "HSE06": 5.51}, {"member": "n = 2", "r²SCAN+rVV10": 4.36, "one-shot HSE06": 5.56, "HSE06": 5.47}, {"member": "n = 3", "note": "Some of its molecules are on no cation, and its levels depend on how those are turned, so they aren't compared."}, {"member": "n = 4", "note": "Some of its molecules are on no cation, and its levels depend on how those are turned, so they aren't compared."}], "agreement": {"margin": 0.05, "all methods": {"on_each_member's_sign": {"agree": 2, "disagree": 0}, "on_each_pair's_order": {"agree": 0, "disagree": 0, "too_close_to_tell": 1}}, "one-shot HSE06 against r²SCAN+rVV10": {"on_each_member's_sign": {"agree": 2, "disagree": 0}, "on_each_pair's_order": {"agree": 0, "disagree": 0, "too_close_to_tell": 1}, "mean_difference": 1.21, "mean_absolute_difference_as_percent_of_the_mean_size": 27.8, "mean_absolute_difference_in_changes_between_members_as_percent_of_their_mean_size": null}, "HSE06 against r²SCAN+rVV10": {"on_each_member's_sign": {"agree": 2, "disagree": 0}, "on_each_pair's_order": {"agree": 0, "disagree": 0, "too_close_to_tell": 1}, "mean_difference": 1.12, "mean_absolute_difference_as_percent_of_the_mean_size": 25.6, "mean_absolute_difference_in_changes_between_members_as_percent_of_their_mean_size": null}}}, {"quantity": "the crystal's ionisation energy through the film's faces, as their mean, in eV", "methods_and_checks": ["Single points, in VASP unless another code is named, on r²SCAN+rVV10 structures that the learned potential PET-MAD searched, at 0 K with static nuclei. One-shot HSE06 is HSE06's energy and levels on r²SCAN+rVV10's orbitals, without self-consistency. The crystals' ionisation energies in HSE06, one-shot or self-consistent, against 9 from photoemission on oxides and GaN: 7% off on average (our mark is 10%), and 3 are too large in size; the changes between them are 71% off (mark 50%), and 24 of 27 go the right way. This missed our marks. A search with twice the effort, from another seed, found a lower form, by over 0.02 J/m², in 3 of 34 films with an ending or moved ions that keep their phase. The largest gain was 0.09 J/m², or 8% of their mean surface energy. The records give the forms so found, but a film with no such start may have missed as much. With hydrogen on the faces, the levels depend on which of several nearly tied arrangements is lowest. In 33 of our first 94 watered films with several forms, those within 0.1 eV of each other differed by over 0.5 eV in the vacuum's step, and by up to 1.9 eV, or 30% of an ionisation energy. One-shot gaps are wider than self-consistent ones by 10% in TiO2, 32% in CeO2, and within 5% of them in our other compounds that had both."], "members": [{"member": "n = 1", "r²SCAN+rVV10": 7.08, "one-shot HSE06": 7.81, "HSE06": 7.81}, {"member": "n = 2", "r²SCAN+rVV10": 6.33, "one-shot HSE06": 7.07, "HSE06": 7.03}, {"member": "n = 3", "note": "Some of its molecules are on no cation, and its levels depend on how those are turned, so they aren't compared."}, {"member": "n = 4", "note": "Some of its molecules are on no cation, and its levels depend on how those are turned, so they aren't compared."}], "agreement": {"margin": 0.05, "all methods": {"on_each_member's_sign": {"agree": 2, "disagree": 0}, "on_each_pair's_order": {"agree": 1, "disagree": 0}}, "one-shot HSE06 against r²SCAN+rVV10": {"on_each_member's_sign": {"agree": 2, "disagree": 0}, "on_each_pair's_order": {"agree": 1, "disagree": 0}, "mean_difference": 0.735, "mean_absolute_difference_as_percent_of_the_mean_size": 11.0, "mean_absolute_difference_in_changes_between_members_as_percent_of_their_mean_size": 1.3}, "HSE06 against r²SCAN+rVV10": {"on_each_member's_sign": {"agree": 2, "disagree": 0}, "on_each_pair's_order": {"agree": 1, "disagree": 0}, "mean_difference": 0.715, "mean_absolute_difference_as_percent_of_the_mean_size": 10.7, "mean_absolute_difference_in_changes_between_members_as_percent_of_their_mean_size": 4.0}}}, {"quantity": "the energy of the change from the bare film, against free H2O at 0 K, in eV for each (H2O taken up)", "methods_and_checks": ["Single points, in VASP unless another code is named, on r²SCAN+rVV10 structures that the learned potential PET-MAD searched, at 0 K with static nuclei. One-shot HSE06 is HSE06's energy and levels on r²SCAN+rVV10's orbitals, without self-consistency. r²SCAN+rVV10's adsorption energies of water, with no vibrations, against 10 heats measured on oxides' powders: 39% off on average (our mark is 25%), and 10 are too large in size; the changes between them are 59% off (mark 50%), and 26 of 33 go the right way. This missed our marks. r²SCAN+rVV10's adsorption energies of water and ammonia, with no vibrations, against 6 from thermal desorption off single faces of TiO2 and MgO: 24% off on average (our mark is 25%), and 5 are too large in size; the changes between them are 40% off (mark 50%), and 6 of 6 go the right way. This met our marks. r²SCAN+rVV10's surface energies with water, against 7 measured on powders: 62% off on average (our mark is 25%), and 0 are too large in size; the changes between them are 92% off (mark 50%), and 13 of 17 go the right way. This missed our marks. A search with twice the effort, from another seed, found a lower form, by over 0.02 J/m², in 3 of 34 films with an ending or moved ions that keep their phase. The largest gain was 0.09 J/m², or 8% of their mean surface energy. The records give the forms so found, but a film with no such start may have missed as much."], "members": [{"member": "n = 1", "r²SCAN+rVV10": -2.227, "r²SCAN": -2.045, "PBEsol": -2.026, "LDA": -2.548, "one-shot HSE06": -1.847, "HSE06": -1.849}, {"member": "n = 2", "r²SCAN+rVV10": -1.635, "r²SCAN": -1.461, "PBEsol": -1.461, "LDA": -1.912, "one-shot HSE06": -1.256, "HSE06": -1.259}, {"member": "n = 3", "note": "Some of its molecules are on no cation, and its levels depend on how those are turned, so they aren't compared.", "r²SCAN+rVV10": -1.358, "r²SCAN": -1.188, "PBEsol": -1.204, "LDA": -1.657, "one-shot HSE06": -0.989, "HSE06": -0.992}, {"member": "n = 4", "note": "Some of its molecules are on no cation, and its levels depend on how those are turned, so they aren't compared.", "r²SCAN+rVV10": -1.231, "r²SCAN": -1.086, "PBEsol": -1.117, "LDA": -1.514, "one-shot HSE06": -0.918, "HSE06": -0.922}], "agreement": {"margin": 0.03, "all methods": {"on_each_member's_sign": {"agree": 4, "disagree": 0}, "on_each_pair's_order": {"agree": 6, "disagree": 0}}, "r²SCAN against r²SCAN+rVV10": {"on_each_member's_sign": {"agree": 4, "disagree": 0}, "on_each_pair's_order": {"agree": 6, "disagree": 0}, "mean_difference": 0.168, "mean_absolute_difference_as_percent_of_the_mean_size": 10.4, "mean_absolute_difference_in_changes_between_members_as_percent_of_their_mean_size": 3.5}, "PBEsol against r²SCAN+rVV10": {"on_each_member's_sign": {"agree": 4, "disagree": 0}, "on_each_pair's_order": {"agree": 6, "disagree": 0}, "mean_difference": 0.161, "mean_absolute_difference_as_percent_of_the_mean_size": 10.0, "mean_absolute_difference_in_changes_between_members_as_percent_of_their_mean_size": 8.6}, "LDA against r²SCAN+rVV10": {"on_each_member's_sign": {"agree": 4, "disagree": 0}, "on_each_pair's_order": {"agree": 6, "disagree": 0}, "mean_difference": -0.295, "mean_absolute_difference_as_percent_of_the_mean_size": 18.3, "mean_absolute_difference_in_changes_between_members_as_percent_of_their_mean_size": 4.5}, "one-shot HSE06 against r²SCAN+rVV10": {"on_each_member's_sign": {"agree": 4, "disagree": 0}, "on_each_pair's_order": {"agree": 6, "disagree": 0}, "mean_difference": 0.36, "mean_absolute_difference_as_percent_of_the_mean_size": 22.3, "mean_absolute_difference_in_changes_between_members_as_percent_of_their_mean_size": 6.5}, "HSE06 against r²SCAN+rVV10": {"on_each_member's_sign": {"agree": 4, "disagree": 0}, "on_each_pair's_order": {"agree": 6, "disagree": 0}, "mean_difference": 0.357, "mean_absolute_difference_as_percent_of_the_mean_size": 22.2, "mean_absolute_difference_in_changes_between_members_as_percent_of_their_mean_size": 6.6}}}, {"quantity": "the mean surface stress, in N/m", "methods_and_checks": ["Single points, in VASP unless another code is named, on r²SCAN+rVV10 structures that the learned potential PET-MAD searched, at 0 K with static nuclei. One-shot HSE06 is HSE06's energy and levels on r²SCAN+rVV10's orbitals, without self-consistency. It hasn't been checked against measurements. A search with twice the effort, from another seed, found a lower form, by over 0.02 J/m², in 3 of 34 films with an ending or moved ions that keep their phase. The largest gain was 0.09 J/m², or 8% of their mean surface energy. The records give the forms so found, but a film with no such start may have missed as much."], "members": [{"member": "n = 1", "r²SCAN+rVV10": 0.9}, {"member": "n = 2", "r²SCAN+rVV10": 0.68}, {"member": "n = 3", "note": "Some of its molecules are on no cation, and its levels depend on how those are turned, so they aren't compared.", "r²SCAN+rVV10": -1.66}, {"member": "n = 4", "note": "Some of its molecules are on no cation, and its levels depend on how those are turned, so they aren't compared.", "r²SCAN+rVV10": -0.09}]}]}